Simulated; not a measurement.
{"formula": "BaO2", "space_group": "I4/mmm", "property": "core-level shift in X-ray photoemission", "of": {"line": "Ba 3d", "reference": "barium, in space group 229"}, "method": {"name": "r²SCAN without spin–orbit coupling, with a core electron taken out of one atom in a supercell of 48 atoms, and the valence electrons relaxed (ΔSCF). Our own script subtracts the reference crystal's result", "program": "VASP 6.6.1, with our DFT code and pydefect 0.10.1 for a charged supercell's images", "known_error": "In our tests on 16 lines of oxides with a gap, 11 shifts were 0.4 to 1.5 eV above the measured ones, by 1.1 on average, and the others, which were Ti's and those of the narrow-gap Bi₂O₂Se, were up to 0.8 below them."}, "notes": ["The hole leaves the supercell charged. The screening part includes a correction of +0.67 eV for its periodic images, with the electrons' permittivity of 3.3 to 3.5 that our DFT code gives in r²SCAN.", "Counted from the valence band's top, as the known error's measurements of such crystals are too, a shift tells as much of that top as of the atom's charge. Counted from the Fermi level, as most spectra are, the line would lie higher by up to that top's real distance from the conduction band. The top is r²SCAN's, whose error differs between kinds of state, so a small shift between two crystals with unlike tops may be the functional's.", "A positive shift is a higher binding energy than the reference's. The initial-state part is from the level's depth in the ground state, and the screening part is positive where the hole is screened less well than in the reference. Satellites, vibrations and surfaces are left out.", "The level's depth is from the crystal's own cell, and the screening part from two runs of the supercell with the same settings, with the hole and without. There the hole's atom is a species of its own, and the others may have softer PAW files.", "The reference was calculated at its measured structure.", "The remaining notes are on the crystal's structure and ground state.", "The gap in r²SCAN is typically 20 to 30% too narrow, by our tests."], "caution": "The crystal's structure or ground state is in some doubt; see the notes after the results.", "values": {"binding_energy_from_the_valence_band_top_eV": 779.1, "binding_energy_shift_eV": -1.4, "initial_state_part_eV": -3.47, "screening_part_eV": 2.07, "counted_from": "the valence band's top", "reference_counted_from": "the Fermi level"}, "structure": {"cell": {"a": 3.81, "c": 6.858}, "sites": [["Ba", "2a", 0, 0, 0], ["O", "4e", 0, 0, 0.3921]], "relaxed_in": "r²SCAN", "starting_structure": "a measured one from the Crystallography Open Database"}, "ground_state": {"method": "r²SCAN", "program": "our DFT code", "energy_above_hull_meV_per_atom": 0, "magnetic_order": "none"}, "notes_on_the_results": {"notes": ["The remaining notes are on the crystal's structure and ground state.", "Learned potentials relaxed some other structures of this formula and put them higher, and DFT didn't calculate them, so one may still be lower."]}, "run_times": {"this_property": ["Our DFT code, r²SCAN DFPT permittivity and Born charges with their ground state (3 atoms, 432 k-points, 432-point k-mesh for the density and further k-points of its own for the field's response): 6 s on 4 vCPUs (AMD EPYC).", "pydefect, image-charge correction: 1 s on 4 vCPUs (AMD EPYC).", "Its runs, timed or not, include those on its reference."]}}